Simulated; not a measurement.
{"fragment": "H2", "formula": "H2", "covered_by": "CH2CHCH2*, 3 in the cell, or 3.0 a nm²", "face": "Rh(111)", "about": "Part of a network of reactions for the thermal atomic layer deposition of Rh on itself. The slab was cut from the crystal at rev-vdW-DF2's lattice (a = 3.811 Å), and is 6.6 Å thick, with its lowest 50% of atoms held. In rev-vdW-DF2's tests of this slab with Cl, CO and an adatom, a finer k-mesh than the energies' moved an energy of adsorption by up to 0.01 eV (0.6%), a wider cell (where the site was the same) by 0.04 eV (2.1%), and more held layers by 0.06 eV (3.0%), where the percentages are of those energies' mean size. The clean slab has no moment in rev-vdW-DF2, but r²SCAN+rVV10 has a magnetic state that is 3 meV an atom lower, which isn't used.", "method": "Plane-wave PAW DFT in our DFT code. rev-vdW-DF2 made the structures and vibrations, from starts that learned potentials proposed, and r²SCAN+rVV10, optB88-vdW and RPBE are single points on those structures. optB88-vdW is close kin to rev-vdW-DF2, so their agreement shows little. RPBE has no dispersion, so it binds large fragments too weakly, to the slab and to each other. A star marks what is adsorbed. Energies are electronic, with no zero-point energy unless they say so. PET-MAD ran with D3 dispersion. The slab is Rh64, with its lowest 32 atoms held, in a cell of 1.01 nm² by 22.5 Å, with a dipole correction. Its k-mesh is 2×2 shifted for structures and 3×3 shifted for energies, which are extrapolated from a Gaussian smearing of 0.2 eV. Each energy had a search for lower electronic states. rev-vdW-DF2's also tested for a magnet, and the other methods have spin only where it found one. In a bond or a structure the slab's atoms are marked (s) and the layer's (l), and z is from the slab's highest atom under the layer alone. Atoms count as bonded within 1.22 times the sum of their covalent radii plus 0.1 Å, and hollows of different stacking aren't told apart. Wavenumbers are with the slab held still, so by the reduced mass the stretch of a bond to one of its atoms is too low, by up to about half where that atom is much the lighter. The layer is held still too, so the stretch of a heavy atom's bond to one of its light atoms can be several times too low. The layer's copies are spectators, and whatever the equation names is added to them. Every structure has that same count, which stay whole on the slab but are arranged anew, and its energy is taken against the layer alone, as its own search arranged it, which needn't be the lowest way. What is added can squeeze the spectators into the rest of a small cell, which can cost more than on a wide face at this coverage. Only a metal atom that is added, bare or in a complex, may bond to spectators, and not if one of its ligands is their like. Any other bond to one counts as another species, and so as another step. Whether such a layer would form, or last at a process's temperature, isn't tested here.", "the_layer_alone_in_rev-vdW-DF2": {"copies_by_their_bonds": {"C to 1 Rh (×3)": 3}}, "known_errors": ["Against 9 binding energies of H, O and small molecules on Ru, Rh and Ir, derived from measurements, the mean absolute error was 0.33 eV (29% of the mean size) in rev-vdW-DF2, 0.49 (43%) in r²SCAN+rVV10, 0.33 (29%) in optB88-vdW and 0.29 (25%) in RPBE. In rev-vdW-DF2, all of them were too strong. RPBE's error is mostly that of NH₃ and two alkanes, which it binds too weakly or not at all. In rev-vdW-DF2, 7 differences between them of over 0.2 eV (0.61 on average) were 25% off, and 100% had the right sign. So rev-vdW-DF2 missed our pass mark (0.2 eV and 25%, with differences under 50% off and 85% right in sign). Trends between faces are barely tested. No measured case had a halogen, a precursor or a large ligand, or was on Mo or a compound.", "That check is of clean faces. Among spectators only two values were checked, water's binding among O on Ru and CO's barrier to burning among O on Rh (with 0.44 of a layer, against the measured 0.5), and the mean absolute error was 0.18 eV (20% of the mean size) in rev-vdW-DF2, 0.33 (37%) in r²SCAN+rVV10, 0.18 (21%) in optB88-vdW and 0.27 (30%) in RPBE. These are too few for a pass.", "A lower arrangement may exist. A fragment that is no step's reactant has seldom had such a start.", "Of 161 random states and tops on covered faces, a search twice as long from another seed found one lower by over 0.1 eV for 29 (18%), by 1.12 eV at most, and only a higher one for 25. It found one for 1 of the 2 that had none.", "In 14 random cases with no spin in the narrower cells, VASP's r²SCAN+rVV10 gave the saddles' heights over their two ends within 0.008 eV of this program's on average (1.0% of their mean size), and 0.04 eV at worst."], "search": "The learned potential PET-MAD relaxed 56 starts, and then 32 changes to the lowest. The starts brought the free molecule down onto the layer or into a hole in it, or took its poses from the clean face, so a lower form may lie behind a barrier. Some were set aside, as it broke up (6 starts). Another learned potential relaxed the lowest again. DFT relaxed 4 of the proposed structures.", "reaction": "H2(g) → H2*", "its_energy_eV": {"covered": {"rev-vdW-DF2": -0.3, "r²SCAN+rVV10": -0.5, "optB88-vdW": -0.22, "RPBE": 0.02, "range": "0.52 eV, 200% of their mean size (0.28 eV without RPBE)", "signs": "too near zero to tell"}, "clean": {"rev-vdW-DF2": -0.47, "r²SCAN+rVV10": -0.65, "optB88-vdW": -0.39, "RPBE": -0.22}}, "rise_from_the_clean_face_eV": {"rev-vdW-DF2": 0.16, "r²SCAN+rVV10": 0.16, "optB88-vdW": 0.17, "RPBE": 0.24, "range": "0.08 eV, 44% of their mean size (0.01 eV without RPBE)", "signs": "agree"}, "entrance": "PET-MAD pressed the molecule through the layer onto the slab and lifted it off in several ways, and DFT relaxed only the highest point of the lowest one or two, with the height of its centre held and springs that keep its bonds from stretching far, which can raise it. A point whose layer then moved by over 0.8 Å is passed over, so the easiest way in may be lower. It lay 4.1 Å from the slab, and at -0.07 eV against the free molecule in rev-vdW-DF2. So no clear barrier over the gas was seen, but the potential may hide one further in.", "in_rev-vdW-DF2": {"bonded": "H to 1 Rh (×2)", "bonded_on_the_clean_face": "H to 1 Rh (×2)", "bonds_to_the_slab_Å": {"H1–Rh(s)": [1.67], "H2–Rh(s)": [1.67]}, "own_bonds_Å": {"H1–H2": 0.94}, "bader_charge_e": 0.01, "bader_charges_e": {"H1": -0.0, "H2": 0.01}, "work_function_eV": {"the_layer_alone": 4.13, "with_it": 4.06}, "wavenumbers_cm-1": "149 245 379 754 1799 2269", "to_the_nearest_spectators_Å": ["H1–H(l) 2.34", "H2–H(l) 2.37", "H2–C(l) 2.83"], "structure_Å": "H1 0.00 0.00 1.55; H2 0.61 0.72 1.46; Rh(s) 0.22 0.23 -0.09; H(l) -1.55 -1.51 2.42; H(l) -0.44 2.61 2.43; C(l) 3.35 0.24 1.97"}, "doubts": ["Some of these results are doubtful; see the notes after them."], "notes_on_the_results": {"doubts": ["In rev-vdW-DF2 2 of 4 starts of H2* didn't stay as they were. The lowest of those became 2 H*, 0.59 eV below the given state, which may be short-lived.", "On PET-MAD 6 of 56 starts of H2* broke up, so it may split where it reaches the slab, as most of those starts put it in a ready hole in the layer. Its state is only the lowest that stayed whole.", "On PET-MAD 30 of 40 starts of H2* on the clean face broke up, so it may split as it lands. Its state is only the lowest that stayed whole."]}, "run_times": ["a search for a fragment's layers with the learned potential PET-MAD (136 atoms): 3,012 s on 16 vCPUs (AMD EPYC).", "anneals by molecular dynamics, and relaxations with a learned potential, and not DFT (88 atoms): 107 s on one shared H100.", "relaxations with a learned potential, and not DFT, 2 runs (88 to 90 atoms): 1 to 4 s each on one shared H100.", "rev-vdW-DF2 relaxation of a slab in our DFT code, 9 runs (88 to 90 atoms): 83 to 527 s each on 16 vCPUs (AMD EPYC, Intel Xeon).", "rev-vdW-DF2 single point on a slab in our DFT code, with a search for lower electronic states, 6 runs (88 to 90 atoms): 24 to 1,054 s each on 16 vCPUs (AMD EPYC, Intel Xeon).", "a search for a fragment's poses with the learned potential PET-MAD (66 atoms): 152 s on 16 vCPUs (AMD EPYC).", "a search for a fragment's poses among spectators with the learned potential PET-MAD (90 atoms): 561 s on 16 vCPUs (AMD EPYC).", "r²SCAN+rVV10 single point on a slab in our DFT code, with a search for lower electronic states, 4 runs (88 to 90 atoms): 127 to 422 s each on 16 vCPUs (AMD EPYC, Intel Xeon).", "optB88-vdW single point on a slab in our DFT code, with a search for lower electronic states, 4 runs (88 to 90 atoms): 54 to 74 s each on 16 vCPUs (AMD EPYC, Intel Xeon).", "RPBE single point on a slab in our DFT code, with a search for lower electronic states, 4 runs (88 to 90 atoms): 41 to 53 s each on 16 vCPUs (AMD EPYC).", "rev-vdW-DF2 force constants of an adsorbate by finite differences in our DFT code (90 atoms): 568 s on 16 vCPUs (Intel Xeon).", "rev-vdW-DF2 relaxation with a molecule's height held in our DFT code, with the learned potential PET-MAD choosing the steps, 2 runs (90 atoms): 114 to 115 s each on 16 vCPUs (AMD EPYC, Intel Xeon)."]}